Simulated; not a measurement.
{"formula": "Sc2O2Se", "space_group": "I4/mmm", "property": "effective masses", "method": {"name": "r²SCAN without spin–orbit coupling or phonons, as the bare bands' conductivity masses, averaged over each edge's carriers at 300 K", "program": "The DFT code and BoltzTraP2 26.3.1", "known_error": "In our tests against HSE06 with spin–orbit coupling, r²SCAN's mean masses were 8% off for the electrons of 12 semiconductors and 13% off for the holes of nine, which were mostly too light."}, "notes": ["A carrier's mass is the harmonic mean over directions.", "The distance to the next band is the least at one k-point, among the states within 0.1 eV of the edge.", "Values are capped at 50 mₑ. A heavier mass is only rough, and the interpolation's noise can make it far too light.", "Coordinates of k are in the reciprocal axes of the conventional cell.", "The remaining notes are on the crystal's structure and ground state.", "The gap in r²SCAN is typically 20 to 30% too narrow, by our tests."], "caution": "The crystal's structure or ground state is in some doubt; see the notes after the results.", "structure": {"cell": {"a": 3.609, "c": 11.331}, "sites": [["Sc", "4e", 0, 0, 0.3394], ["O", "4d", 0, 0.5, 0.25], ["Se", "2a", 0, 0, 0]], "relaxed_in": "r²SCAN", "starting_structure": "a calculated one from the Alexandria database"}, "values": {"electron_mass_mₑ": 2.7, "electron_masses_by_direction_mₑ": {"in the ab plane": 1.8, "along c": "over 50"}, "electron_density_of_states_mass_mₑ": 5.5, "effective_density_of_conduction_states_at_300_K_per_cm3": 3.2e+20, "conduction_bottom_at": "zone-boundary point k = (0.5, 0.5, 0)", "distance_to_the_next_conduction_band_eV": 0.98, "hole_mass_mₑ": 0.54, "hole_masses_by_direction_mₑ": {"in the ab plane": 0.37, "along c": 6.0}, "hole_density_of_states_mass_mₑ": 3.2, "effective_density_of_valence_states_at_300_K_per_cm3": 1.5e+20, "valence_top_at": "near k = (0.43, 0, 0)", "distance_to_the_next_valence_band_eV": 1.15}, "ground_state": {"method": "r²SCAN", "program": "dft", "energy_above_hull_meV_per_atom": 67, "magnetic_order": "none"}, "notes_on_the_results": {"notes": ["Electrons, whose edge lies at the zone-boundary point k = (0.5, 0.5, 0): 1.84 mₑ in the ab plane and 85 along c, with a harmonic mean of 2.73. Their density-of-states mass, with all bands and valleys, is 5.47 mₑ. At the edge's own wavevector, the next band lies 1.11 eV higher. Among the states within 0.1 eV of the edge, that vertical distance falls to about 0.98 eV.", "The remaining notes are on the crystal's structure and ground state.", "Another structure of this formula, one built by analogy with a form of Sc₂O₂S, in space group P6_3/mmc, lies 67 meV per atom below the crystal."]}, "run_times": {"this_property": ["r²SCAN single point with band energies, 7 runs (5 atoms, 147 k-points): from 5 s (bands at 1 k-point) to 15 s (bands at 320 k-points) on 4 vCPUs (Intel Xeon), summing to 76 s.", "BoltzTraP2, band interpolation and Boltzmann transport (5 atoms, 3 bands, 716 irreducible k-points): 45 s on 4 vCPUs (AMD EPYC).", "Together these used 8.1 vCPU-minutes."]}}